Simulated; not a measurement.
{"material": "amorphous SiO₂/largely crystalline HfO₂ with an oxide layer of 50% Bi and 50% Rb", "family": "dipole layers between amorphous silica and largely crystalline hafnia", "design": {"dopant": "Rb", "codopant": "Bi", "share": 50}, "added_cations_1e14_per_cm2": {"Bi": 3.63, "Rb": 3.63}, "method": "Learned potentials made this structure. NEP89 quenched the two films, and PET-MAD relaxed them, and then, with every mass set to 25 u, melted the middle of the stack at 5000 K, held it at 3200 K for 4.5 ps, cooled it to 1400 K in 9 ps and then to 100 K, and relaxed it. r²SCAN at 500 eV (PAW, Γ point, dipole correction) then relaxed it for up to 12 steps, towards 0.12 eV/Å. Atoms tagged 0 stayed where the potentials put them, and those tagged 2 moved as one body. The undoped stacks' and crystalline oxides' values were calculated beforehand in the DFT code, with the same PAW files. A threshold shift is the vacuum step of a blank, which is the same stack with a layer of HfO₂, less this stack's.", "check_against_measurements": "This method missed its check: for six elements, differences between mean shifts were 0.32 V off, where 0.25 was allowed and predicting no change gives 0.44. That supports a large change's direction, and not its size. The other quantities are unchecked. No measured shift was compared for Bi. No measured shift was compared for Rb.", "limits": "There is no silicon channel, gate metal or fixed charge, and the layer was put at the interface by hand. The potentials have no explicit long-range electrostatics. PET-MAD's energies favour large dipoles more than r²SCAN's do, so it probably exaggerates differences between layers. The slab's free faces can set its gap. The melt's height is fixed by an assumed volume for each oxide, which the added thickness mostly repeats.", "note": "This is one small glass. Its step scatters from glass to glass by 0.6 to 1.2 V, depending on the layer, so only the mean of many is a prediction. A state's shares are as the DFT code divides it among the atoms, and another division would give other shares.", "zero_of_the_shifts": "The blank only adds HfO₂ to HfO₂, which should shift nothing, yet its vacuum step lies 0.26 ± 0.05 V from that of the stack with no layer, for an unknown cause. So the zero of these shifts is unsure by about that much, and those from the blank were mostly more negative than the measured ones.", "threshold_shift_of_all_cells_V": {"mean": -1.422, "standard_error": 0.084, "cells": 125, "mean_from_the_stack_with_no_layer": -1.171}, "r2SCAN": {"vacuum_step_hafnia_less_silica_eV": -0.818, "slab_gap_eV": 3.029, "highest_filled_state_shares": {"O": 0.81, "Si": 0.01, "Hf": 0.02, "Rb": 0.0, "Bi": 0.15}, "lowest_empty_state_shares": {"O": 0.39, "Si": 0.0, "Hf": 0.07, "Rb": 0.1, "Bi": 0.43}, "threshold_shift_V": -0.804, "largest_force_left_eV_per_angstrom": 0.757, "dopants": {"Bi": {"effective_coordination_number": 4.34, "oxygen_bond_angstrom": 2.229, "share_of_its_oxygens_on_Si": 0.22, "share_of_its_oxygens_on_Hf": 0.72}, "Rb": {"effective_coordination_number": 5.84, "oxygen_bond_angstrom": 2.986, "share_of_its_oxygens_on_Si": 0.67, "share_of_its_oxygens_on_Hf": 0.33}}, "Si_O_Si_bridges": 46, "oxygens_on_one_Si": 5, "O_O_bonds": 0}, "structure_from_the_learned_potentials": {"cell_angstrom": [10.5, 10.5, 29.0], "elements": "O Si O Si O O O Si Si Si Si O O O O O O O Si O O O O O O O O Si Si O O O Si Si Si Si O O O O O Si O Si Si O O Si O O O Si Si Si O O Si O O O O O O O O O O Si Si O O Si O O O O Hf O Hf O Hf O O O O O O O Hf O O O O Hf O Hf Hf Hf Hf Hf O O O O O O O O Hf Hf O O O O O O O O Hf Hf O O Hf O Hf O O Hf O Hf O Hf O O Hf O Hf O Hf Hf O Hf O O O Rb Bi Rb O O Rb O Rb O Bi Bi O O Bi O", "tags": "1110001101110111100011001101110100101100111100011110000000010000010000011221121111111212211212212211222212111121112221121222222221121121221211221111111111111111", "positions_angstrom": [[8.82, 6.149, 12.535], [3.036, 2.413, 13.749], [6.903, 2.561, 9.829], [8.991, 2.382, 6.255], [5.299, 9.043, 7.154], [9.316, 6.219, 5.169], [5.328, 1.58, 11.606], [9.893, 0.861, 11.205], [4.609, 7.704, 7.737], [1.328, 3.472, 11.2], [6.265, 2.876, 11.281], [1.669, 9.607, 9.355], [9.418, 9.768, 7.516], [0.262, 2.246, 11.031], [6.887, 5.698, 9.632], [2.562, 8.166, 11.162], [4.194, 5.441, 9.338], [3.86, 3.095, 8.042], [1.38, 1.75, 6.614], [6.755, 5.609, 5.162], [2.327, 3.181, 12.475], [4.594, 8.048, 9.301], [10.026, 8.776, 5.168], [5.055, 3.831, 5.903], [5.4, 4.238, 11.244], [8.887, 0.82, 9.85], [8.08, 2.36, 7.609], [4.125, 8.187, 10.828], [10.023, 6.032, 11.451], [0.422, 7.376, 11.648], [10.437, 7.407, 7.367], [7.397, 3.024, 12.415], [5.292, 5.45, 5.835], [2.692, 6.386, 6.186], [2.446, 0.486, 9.173], [8.342, 5.941, 8.795], [4.993, 6.868, 11.387], [9.499, 5.669, 9.899], [0.071, 2.704, 6.527], [8.96, 0.892, 5.55], [2.106, 3.958, 9.817], [4.017, 0.639, 11.697], [0.514, 4.768, 11.773], [0.988, 8.767, 10.713], [9.948, 10.167, 6.018], [8.339, 5.241, 7.354], [8.464, 3.611, 5.336], [7.675, 1.462, 8.918], [0.454, 10.138, 11.497], [4.638, 9.606, 11.502], [4.477, 3.076, 14.047], [4.161, 2.634, 6.52], [5.199, 0.071, 7.669], [8.218, 5.172, 5.735], [0.951, 0.298, 6.016], [2.693, 2.35, 5.848], [10.4, 7.28, 5.736], [2.547, 5.174, 7.279], [3.906, 0.121, 8.647], [10.1, 8.536, 9.83], [8.208, 7.57, 8.636], [5.4, 6.366, 7.202], [3.919, 6.022, 5.152], [6.625, 0.3, 8.377], [1.715, 1.569, 8.177], [2.858, 1.084, 10.652], [4.995, 1.237, 6.543], [9.597, 8.398, 8.366], [3.162, 4.442, 8.607], [3.12, 7.67, 7.08], [1.366, 6.71, 5.334], [5.447, 5.591, 10.372], [0.355, 7.453, 17.977], [1.902, 9.707, 23.844], [1.903, 6.209, 23.848], [7.804, 0.623, 19.654], [3.46, 4.199, 19.834], [1.9, 2.707, 23.844], [3.903, 1.014, 19.68], [7.574, 0.393, 16.774], [4.478, 7.96, 19.68], [0.344, 6.091, 20.259], [2.539, 1.248, 17.878], [10.043, 0.83, 17.745], [2.237, 5.081, 16.223], [4.307, 4.46, 21.835], [1.608, 4.478, 18.749], [9.557, 4.465, 21.833], [3.053, 7.958, 23.42], [8.641, 5.913, 19.114], [0.112, 9.62, 20.061], [9.56, 7.957, 21.835], [5.993, 4.993, 17.921], [3.049, 0.958, 23.417], [6.828, 0.96, 22.031], [10.052, 4.37, 19.241], [0.467, 9.707, 22.315], [5.718, 6.209, 22.319], [2.063, 6.449, 17.66], [6.76, 10.031, 18.438], [9.554, 0.964, 21.832], [1.582, 4.46, 22.03], [9.593, 9.711, 23.783], [9.591, 2.712, 23.784], [3.899, 3.508, 17.958], [9.595, 6.209, 23.79], [5.483, 9.77, 20.186], [8.163, 8.47, 18.659], [7.035, 6.649, 18.132], [9.741, 7.671, 19.654], [6.832, 4.46, 22.029], [2.204, 2.376, 15.137], [10.494, 2.68, 20.187], [5.826, 6.568, 20.13], [4.303, 0.959, 21.834], [7.154, 6.209, 23.847], [4.344, 9.71, 23.792], [5.64, 8.251, 17.991], [8.776, 2.104, 16.845], [8.299, 0.96, 23.416], [3.019, 9.633, 19.501], [4.344, 6.207, 23.788], [8.303, 7.958, 23.419], [1.587, 7.958, 22.028], [3.05, 4.457, 23.418], [7.151, 2.711, 23.845], [6.834, 7.958, 22.03], [5.714, 2.71, 22.318], [7.153, 9.708, 23.845], [9.672, 0.902, 19.727], [6.483, 5.213, 14.101], [5.715, 9.708, 22.319], [8.977, 2.455, 14.877], [10.4, 3.48, 17.277], [0.464, 2.71, 22.315], [6.563, 2.934, 16.247], [8.301, 4.46, 23.418], [1.578, 0.958, 22.028], [1.966, 3.184, 17.043], [0.466, 6.21, 22.319], [8.177, 3.108, 18.552], [6.139, 3.052, 18.314], [4.309, 7.965, 21.837], [4.341, 2.709, 23.787], [2.709, 2.501, 20.295], [2.558, 6.067, 13.357], [8.441, 5.28, 14.566], [4.411, 10.488, 15.782], [3.24, 6.361, 19.298], [5.3, 2.862, 20.155], [9.304, 8.864, 15.946], [2.844, 8.128, 16.965], [7.629, 8.578, 11.352], [7.814, 6.563, 16.267], [1.625, 9.785, 17.909], [7.513, 1.498, 13.793], [5.334, 1.066, 18.212], [3.382, 0.864, 13.191], [5.179, 4.45, 15.546], [8.903, 0.641, 12.472]]}, "structure_after_r2SCAN": {"cell_angstrom": [10.5, 10.5, 29.0], "elements": "O Si O Si O O O Si Si Si Si O O O O O O O Si O O O O O O O O Si Si O O O Si Si Si Si O O O O O Si O Si Si O O Si O O O Si Si Si O O Si O O O O O O O O O O Si Si O O Si O O O O Hf O Hf O Hf O O O O O O O Hf O O O O Hf O Hf Hf Hf Hf Hf O O O O O O O O Hf Hf O O O O O O O O Hf Hf O O Hf O Hf O O Hf O Hf O Hf O O Hf O Hf O Hf Hf O Hf O O O Rb Bi Rb O O Rb O Rb O Bi Bi O O Bi O", "tags": "1110001101110111100011001101110100101100111100011110000000010000010000011221121111111212211212212211222212111121112221121222222221121121221211221111111111111111", "positions_angstrom": [[9.238, 6.525, 12.243], [3.056, 2.383, 13.615], [6.957, 2.586, 9.826], [8.991, 2.382, 6.255], [5.299, 9.043, 7.154], [9.316, 6.219, 5.169], [5.347, 1.648, 11.552], [9.897, 0.771, 11.144], [4.609, 7.704, 7.737], [1.317, 3.373, 11.099], [6.312, 2.921, 11.277], [1.663, 9.566, 9.204], [9.418, 9.768, 7.516], [0.279, 2.147, 10.911], [6.911, 5.714, 9.66], [2.703, 8.557, 11.261], [4.193, 5.447, 9.336], [3.86, 3.095, 8.042], [1.38, 1.75, 6.614], [6.755, 5.609, 5.162], [2.383, 3.081, 12.288], [4.558, 8.06, 9.293], [10.026, 8.776, 5.168], [5.055, 3.831, 5.903], [5.394, 4.258, 11.228], [8.911, 0.78, 9.764], [8.08, 2.36, 7.609], [4.208, 8.277, 10.843], [10.284, 6.023, 11.139], [0.954, 7.122, 11.028], [10.437, 7.407, 7.367], [7.407, 3.124, 12.417], [5.292, 5.45, 5.835], [2.692, 6.386, 6.186], [2.445, 0.468, 9.148], [8.342, 5.941, 8.795], [4.989, 6.899, 11.365], [9.598, 5.566, 9.714], [0.071, 2.704, 6.527], [8.96, 0.892, 5.55], [2.077, 3.936, 9.743], [4.113, 0.628, 11.655], [0.51, 4.671, 11.675], [1.094, 8.773, 10.577], [9.948, 10.167, 6.018], [8.339, 5.241, 7.354], [8.464, 3.611, 5.336], [7.684, 1.46, 8.915], [0.514, 10.068, 11.46], [4.879, 9.646, 11.493], [4.336, 3.259, 14.048], [4.161, 2.634, 6.52], [5.199, 0.071, 7.669], [8.218, 5.172, 5.735], [0.951, 0.298, 6.016], [2.693, 2.35, 5.848], [10.4, 7.28, 5.736], [2.547, 5.174, 7.279], [3.906, 0.121, 8.647], [10.067, 8.566, 9.847], [8.208, 7.57, 8.636], [5.4, 6.366, 7.202], [3.919, 6.022, 5.152], [6.625, 0.3, 8.377], [1.715, 1.569, 8.177], [2.885, 0.978, 10.644], [4.995, 1.237, 6.543], [9.597, 8.398, 8.366], [3.162, 4.442, 8.607], [3.12, 7.67, 7.08], [1.366, 6.71, 5.334], [5.452, 5.61, 10.371], [1.304, 7.801, 17.2], [3.012, 9.85, 23.04], [3.013, 6.353, 23.045], [8.86, 0.696, 18.898], [4.569, 4.326, 19.142], [3.01, 2.85, 23.041], [4.945, 1.157, 18.934], [8.624, 0.673, 16.05], [5.38, 8.113, 18.82], [1.433, 6.327, 19.355], [3.519, 1.436, 17.354], [11.263, 0.942, 17.019], [3.056, 5.278, 15.822], [5.417, 4.603, 21.031], [2.594, 4.498, 18.258], [10.666, 4.608, 21.03], [4.163, 8.101, 22.616], [9.608, 6.091, 18.42], [1.201, 9.764, 19.246], [10.67, 8.1, 21.032], [6.955, 5.142, 17.09], [4.159, 1.101, 22.614], [7.938, 1.103, 21.228], [10.977, 4.536, 18.655], [1.577, 9.851, 21.511], [6.828, 6.352, 21.516], [2.822, 6.476, 17.411], [7.747, 10.193, 17.659], [10.663, 1.107, 21.028], [2.692, 4.603, 21.226], [10.703, 9.855, 22.979], [10.701, 2.855, 22.981], [4.86, 3.681, 17.203], [10.705, 6.352, 22.987], [6.504, 9.907, 19.364], [9.13, 8.64, 17.86], [7.988, 6.804, 17.407], [10.672, 7.874, 18.852], [7.942, 4.604, 21.225], [2.016, 2.331, 14.859], [11.477, 2.785, 19.423], [6.843, 6.759, 19.283], [5.413, 1.102, 21.031], [8.264, 6.352, 23.044], [5.454, 9.853, 22.989], [6.651, 8.426, 17.157], [10.071, 2.254, 16.102], [9.408, 1.103, 22.613], [4.0, 9.814, 18.853], [5.454, 6.35, 22.984], [9.413, 8.102, 22.615], [2.697, 8.102, 21.225], [4.159, 4.6, 22.615], [8.261, 2.854, 23.042], [7.944, 8.101, 21.227], [6.824, 2.854, 21.515], [8.263, 9.851, 23.042], [10.708, 1.007, 18.962], [6.657, 5.97, 13.648], [6.825, 9.851, 21.516], [9.542, 2.513, 14.235], [11.314, 3.802, 16.739], [1.574, 2.853, 21.512], [7.037, 3.298, 15.275], [9.411, 4.603, 22.614], [2.688, 1.102, 21.224], [2.845, 3.272, 16.578], [1.576, 6.353, 21.515], [9.073, 3.156, 17.637], [7.079, 3.132, 17.371], [5.419, 8.108, 21.034], [5.451, 2.852, 22.983], [3.808, 2.65, 19.666], [2.743, 5.839, 13.014], [8.604, 5.343, 13.977], [5.454, 9.165, 14.797], [4.216, 6.395, 18.916], [6.385, 3.0, 19.3], [10.225, 9.065, 14.764], [4.074, 7.975, 16.921], [7.609, 8.644, 11.289], [8.738, 6.846, 15.524], [2.672, 9.934, 17.178], [7.694, 1.603, 13.882], [6.287, 1.166, 17.347], [3.517, 0.836, 13.163], [5.5, 4.868, 15.113], [8.863, 0.526, 12.337]]}, "run_times": ["melt and quench of 2 cells with the learned potential PET-MAD, 64 runs (160 atoms): 1,852 to 6,949 s each on 4 vCPUs (AMD EPYC, Intel Xeon).", "r²SCAN relaxation, 125 runs (160 atoms): 99 to 931 s each on 16 vCPUs (AMD EPYC, Intel Xeon).", "HSE06 single point, 3 runs (160 atoms): 389 to 431 s each on 16 vCPUs (AMD EPYC)."]}